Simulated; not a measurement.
{"formula": "CsSbSiS4", "space_group": "P2_1/m", "property": "refractive index and optical absorption", "method": {"name": "r²SCAN+rVV10 by independent particles, moved to HSE06's gap, without excitons, local fields, phonons or spin–orbit coupling", "program": "dft", "known_error": "In our tests on 54 crystals with direct gaps over 1.2 eV, it missed the refractive index measured below the gap by 3% on average, while Abbe numbers were about a quarter too high, and absorption near the edge was often only half the measured."}, "notes": ["Local fields, which are strong in a molecule or a molecular ion, would lower the index most along its bonds, and can halve the birefringence. If p, d or f levels of Sb form a band edge, spin–orbit coupling mixes them, which can brighten a weak or forbidden transition, though not one that parity forbids, and can shrink the spread between polarisations.", "The onsets share the error of HSE06's gap. In our tests on 150 semiconductors to which it gave 1 to 4 eV, HSE06 missed the measured gap by 0.3 eV on average, and was up to about 1 eV too narrow in ionic ones.", "Coordinates of k are in the reciprocal axes of the conventional cell.", "The remaining notes are on the crystal's structure and ground state.", "The gap in r²SCAN+rVV10 is typically 20 to 30% too narrow, by our tests."], "values": {"refractive_index_at_long_wavelengths": 2.38, "electronic_permittivity": 5.66, "refractive_index_at_589_nm": 2.56, "refractive_index_at_589_nm_by_polarisation": {"at 3° from c": 2.48, "along b": 2.59, "nearly perpendicular to the bc plane": 2.6}, "birefringence_at_long_wavelengths": 0.076, "birefringence_at_589_nm": 0.112, "abbe_number": null, "onset_of_direct_absorption_at_1_per_μm_eV": 2.68, "onset_above_band_gap_eV": 0.16, "onset_of_direct_absorption_at_10_per_μm_eV": 3.17, "direct_absorption_at_589_nm_per_μm": 0, "efficiency_of_an_ideal_solar_cell_0.5_μm_thick_by_direct_absorption_percent": 8.0}, "structure": {"cell": {"a": 6.485, "b": 6.709, "c": 9.531, "beta": 110.78}, "sites": [["Cs", "2e", 0.2139, 0.25, 0.4416], ["Sb", "2e", 0.2766, 0.25, 1.0064], ["Si", "2e", 0.7249, 0.25, 0.8273], ["S", "2e", 0.9051, 0.25, 0.6879], ["S", "2e", 0.9261, 0.25, 0.0623], ["S", "4f", 0.4924, 0.4976, 0.2096]], "relaxed_in": "r²SCAN+rVV10", "starting_structure": "a calculated one from the Alexandria database"}, "ground_state": {"method": "r²SCAN+rVV10", "program": "dft", "energy_above_hull_meV_per_atom": 22, "magnetic_order": "none"}, "notes_on_the_results": {"notes": ["Every transition is moved up by 0.47 eV, which makes the least direct gap 2.64 eV, as in HSE06. The band gap in HSE06 is 2.52 eV, and without phonons nothing is absorbed between the two.", "The transition across r²SCAN+rVV10's least direct gap, at the zone-boundary point k = (0.5, 0, 0), is weak: its Kane energy 2|p|²/m is 0.15 eV, as a mean over polarisations. The first transition at that point whose mean Kane energy is 1 eV or more lies 1.10 eV higher.", "Some polarisation reaches 1 per μm at 2.64 eV, and at 3.04 eV all of them do, a spread of 0.39 eV. The first polarisation lies nearly perpendicular to the bc plane and the last perpendicular to the ab plane, 78° apart.", "Up to 10 eV, the mean ε₂, smoothed by 0.1 eV, has peaks of 7.3 at 4.8 eV and 7.0 at 6.8 eV.", "The mean index rises by 0.1897 from 656 to 486 nm, for an Abbe number of 8.2, which doesn't count, since the crystal absorbs at or near those wavelengths.", "Sunlight (AM1.5G) offers 6.0 mA/cm² above the band gap of 2.52 eV, of which a film 500 nm thick on a mirror, with no reflection at its front, absorbs 3.9 by direct transitions. With only the radiative loss of a perfect absorber with that gap, a film's efficiency would be 8.0%.", "The remaining notes are on the crystal's structure and ground state.", "The crystal lies 22 meV per atom above another structure of this formula, one from our own calculations in space group P2_1."]}, "run_times": {"this_property": ["HSE06 single point with band energies (14 atoms, 24 k-points, bands at 8 k-points): 35 s on 16 vCPUs (Intel Xeon).", "r²SCAN+rVV10 single point with independent-particle optics (14 atoms, 54 k-points, 122 bands, k·p interpolation between the k-points): 74 s on 4 vCPUs (Intel Xeon).", "r²SCAN+rVV10 single point with independent-particle optics (14 atoms, 54 k-points, 1 k-point for the optics, 26 empty bands): 43 s on 4 vCPUs (Intel Xeon).", "Together these used 17 vCPU-minutes."]}}